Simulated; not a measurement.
{"formula": "LiCoO2", "space_group": "R-3m", "property": "relaxed structure and ground state", "method": {"name": "PBEsol", "program": "VASP 6.6.1", "in_general": "The crystal is relaxed with density functional theory in VASP, a plane-wave PAW code, using PBEsol, a GGA functional, with spin. DFT starts from a learned potential's guess (PET-MAD or PET-OMat) where that lies near the starting structure, and from the starting structure too where the guess goes far. A few collinear magnetic orders are tried wherever a moment survives, and the relaxation keeps the starting symmetry unless such an order lowers it. All this is at 0 K, for perfectly ordered crystals, without zero-point energy, spin–orbit coupling, a Hubbard U or long-range dispersion forces. VASP gives the energies, forces and stresses, and our own optimiser moves the atoms and the cell, with the stress corrected for the finite cutoff."}, "values": {"volume_Å3_per_atom": 7.91, "density_g_per_cm3": 5.14, "formation_energy_eV_per_atom": -1.555, "band_gap_eV": 0.99, "least_direct_gap_eV": 1.03, "magnetic_order": "none"}, "structure": {"cell": {"a": 2.817, "c": 13.807}, "sites": [["Li", "3a", 0, 0, 0], ["Co", "3b", 0, 0, 0.5], ["O", "6c", 0, 0, 0.239]], "relaxed_in": "PBEsol", "starting_structure": "a measured one from the Crystallography Open Database", "before_relaxation": {"space_group": "R-3m", "cell": {"a": 2.815, "c": 14.052}, "sites": [["Li", "3a", 0, 0, 0], ["Co", "3b", 0, 0, 0.5], ["O", "6c", 0, 0, 0.2397]]}}, "measured": ["Measured at 298 K: a = 2.815 Å and c = 14.052 Å (Lin et al., Crystal Growth & Design, 2012; COD 4505482). The relaxed volume is 1.6% smaller. In the measured cell, the relaxed fractional coordinates put every atom within 0.01 Å of its measured place."], "notes_on_the_results": {"notes": ["Relaxed LiCoO₂: space group R-3m, 4 atoms in the primitive cell, 7.91 Å³ per atom, 5.14 g/cm³", "Neighbours: Li has 6 O at 2.08 Å [LiO₆ octahedron, angles 85 to 95°]. Co has 6 O at 1.91 Å [CoO₆ octahedron, angles 85 to 95°]. O has 3 Co at 1.91 Å and 3 Li at 2.08 Å. The shortest Li–Li distance is 2.82 Å, Co–Co 2.82 Å and Li–Co 2.82 Å.", "Formation energy: −1.555 eV per atom, from bcc Li (space group Im-3m), ferromagnetic hcp Co (space group P6_3/mmc) and O₂ molecules.", "Magnetism: no moments. No lower state came from starting with parallel or opposed spins.", "Band gap (PBEsol): 0.99 eV, indirect, from a point near k = (0.19, 0.01, 1.22) to a point near k = (0.27, 0, 1.12). At their nearest, the two edges' k-points lie 0.19 Å⁻¹ apart. The least direct gap is 1.03 eV, at a point near k = (0.25, 0, 1.09). Here k is in the reciprocal axes of the conventional cell."]}, "run_times": {"this_calculation": ["VASP, PBEsol single point, 7 runs: from 7 s (4 atoms, 196 k-points, light settings) to 3.0 min (8 atoms, 196 k-points, spin-polarised, light settings) on 16 vCPUs, summing to 5.5 min.", "The learned potential PET-OMat, finite-difference Hessian to precondition DFT's relaxation, 2 runs (4 atoms): 8 to 10 s each on 4 vCPUs (AMD EPYC).", "VASP, PBEsol relaxation, 2 runs (4 atoms, 3 steps): 20 s (196 k-points) and 28 s (784 k-points) on 16 vCPUs (AMD EPYC).", "VASP, PBEsol single point with band energies (4 atoms, 256 k-points, bands at 207 k-points): 16 s on 16 vCPUs (AMD EPYC).", "Together these used 1.8 vCPU-hours."]}}